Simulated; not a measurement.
{"formula": "CaMgCu2Ga2", "space_group": "P-3m1", "property": "relaxed structure and formation energy", "method": {"name": "r²SCAN", "program": "dft", "known_error": "On alloys and other crystals with few anions or none in our tests, it missed measured formation enthalpies by 0.05 eV per atom and volumes by 1.5% on average. Its competing phases and elements may have used any of our builds. Put on one zero, their energies agreed within 0.13 meV per atom in nine of ten, but about one magnetic run in fifty ended in another state."}, "notes": ["A learned potential took the relaxation's first steps, and DFT finished it. No distortion of lower symmetry was looked for, except any that an order of spins or orbitals brings, so the crystal may be unstable against one.", "The hull is built from a list of measured and predicted phases of these elements, in the same method. Most of those were relaxed by a learned potential and then loosely by DFT, which in a few left the potential's cell as it was.", "In our tests the cohesive energies of 22 transition metals missed by 0.4 eV per atom on average, and a compound carries its elements' errors in proportion.", "The states at the Fermi level are averaged over about 0.1 eV.", "The formation energy is relative to fcc Ca, hcp Mg, fcc Cu and α-Ga.", "Our list of phases has no other structure of this formula, so none was compared."], "structure": {"cell": {"a": 4.247, "c": 6.979}, "sites": [["Ca", "1a", 0, 0, 0], ["Mg", "1b", 0, 0, 0.5], ["Cu", "2d", "1/3", "2/3", 0.3208], ["Ga", "2d", "1/3", "2/3", 0.7058]], "relaxed_in": "r²SCAN", "before_relaxation": {"source": "a calculated one from the Alexandria database", "space_group": "P-3m1", "cell": {"a": 4.311, "c": 6.914}, "sites": [["Ca", "1a", 0, 0, 0], ["Mg", "1b", 0, 0, 0.5], ["Cu", "2d", "1/3", "2/3", 0.3116], ["Ga", "2d", "1/3", "2/3", 0.71]]}}, "values": {"formation_energy_eV_per_atom": -0.332, "energy_above_hull_meV_per_atom": 35, "cohesive_energy_eV_per_atom": 3.21, "band_gap_eV": 0.0, "states_at_fermi_level_per_eV_per_atom": 0.34, "unenhanced_sommerfeld_coefficient_mJ_per_K2_per_mol_of_atoms": 0.81, "density_g_per_cm3": 5.04, "volume_Å3_per_atom": 18.17, "magnetic_order": "none", "dimensions_of_bonding": 3, "is_polar": false, "nearest_neighbours_Å": {"Cu–Ga": 2.46, "Mg–Cu": 2.75, "Ca–Ga": 3.2}, "neighbours": {"Ca": "6 Ga at 3.20 Å, 6 Cu at 3.32 Å and 2 Mg at 3.49 Å", "Mg": "6 Cu at 2.75 Å, 6 Ga at 2.84 Å and 2 Ca at 3.49 Å", "Cu": "4 Ga (3 at 2.46 and 1 at 2.69 Å), 3 Mg at 2.75 Å and 3 Ca at 3.32 Å", "Ga": "4 Cu (3 at 2.46 and 1 at 2.69 Å), 3 Mg at 2.84 Å and 3 Ca at 3.20 Å"}, "shortest_distances_of_other_pairs_Å": {"Cu–Cu": 3.5, "Ga–Ga": 3.78}, "lowest_mixture_of_other_formulas": [{"formula": "Ca2CuGa3", "space_group": "Cm", "share_of_atoms": 0.5, "formation_energy_eV_per_atom": -0.496, "structure_is_from": "Alexandria"}, {"formula": "Mg2Cu3Ga", "space_group": "P6_3/mmc", "share_of_atoms": 0.5, "formation_energy_eV_per_atom": -0.238, "structure_is_from": "Alexandria"}], "energy_above_that_mixture_meV_per_atom": 35}, "notes_on_the_results": {"notes": ["No lower state came from starting with parallel spins."]}, "run_times": {"relaxation_and_ground_state": ["The learned potential PET-MAD, first guess at the structure, which DFT may not use (6 atoms): 13 s on 4 vCPUs (AMD EPYC).", "r²SCAN single point, 5 runs (6 atoms): from 11 s (375 k-points, light settings) to 22 s (972 k-points) on 4 vCPUs (Intel Xeon), summing to 79 s.", "r²SCAN relaxation (6 atoms, 450 k-points, 5 steps): 31 s on 4 vCPUs (Intel Xeon).", "r²SCAN single point with band energies (6 atoms, 450 k-points, bands at 231 k-points): 32 s on 4 vCPUs (Intel Xeon).", "Together these used 10 vCPU-minutes."]}}